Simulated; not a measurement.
{"formula": "ZrPdCuSi2", "space_group": "I-4m2", "property": "electric field gradients and quadrupole couplings", "method": {"name": "r²SCAN", "program": "our DFT code", "known_error": "In our tests on 74 crystals, 83 quadrupole couplings of various elements lay typically 10% from the measured ones, and within 25% four times in five, though small ones can be far off."}, "notes": ["The gradients are for atoms at rest. Vzz is the tensor's principal value of largest size. A coupling is the size of eQVzz/h, for the isotope's tabulated quadrupole moment Q (Stone, IAEA, INDC(NDS)-0833, 2021).", "The gradient at Pd is what is left of large parts that cancel. In our repeats of gradients over 0.3 × 10²¹ V/m² that passed our other checks, our DFT code's and VASP's sizes differed by over a quarter at 3 of 36 sites of Pd and 12 of 55 of Pt."], "caution": "Some of these results are doubtful; see the notes after them.", "values": {"sites": {"Zr": {"Vzz_1e21_V_per_m2": 2.15, "asymmetry": 0.0, "isotope": "91Zr", "quadrupole_coupling_size_MHz": 9.14, "highest_NQR_line_MHz": 2.74}, "Pd": {"Vzz_1e21_V_per_m2": -0.9, "asymmetry": 0.0, "isotope": "105Pd", "quadrupole_coupling_size_MHz": 14.4, "highest_NQR_line_MHz": 4.31}, "Cu": {"Vzz_1e21_V_per_m2": 1.36, "asymmetry": 0.0, "Vzz_axis": "along c", "isotope": "63Cu", "quadrupole_coupling_size_MHz": 7.22, "highest_NQR_line_MHz": 3.61}, "Si": {"Vzz_1e21_V_per_m2": 0.65, "asymmetry": 0.94}}}, "structure": {"cell": {"a": 3.811, "c": 10.333}, "sites": [["Zr", "2a", 0, 0, 0], ["Pd", "2c", 0, 0.5, 0.25], ["Cu", "2d", 0, 0.5, 0.75], ["Si", "4e", 0, 0, 0.3894]], "relaxed_in": "r²SCAN", "starting_structure": "a guess, made by putting other elements into another crystal's structure, and relaxing or resizing it with learned potentials"}, "ground_state": {"method": "r²SCAN", "program": "our DFT code", "energy_above_hull_meV_per_atom": 0, "magnetic_order": "none"}, "notes_on_the_results": {"notes": ["By Löwdin's projections, Cu's d orbitals hold 9.71 electrons, and dxy + dx²−y² − (dxz + dyz)/2 − dz² is +0.02, with z along the axis of Vzz. These counts move charge from anions to cations, so they compare only between sites with like neighbours, and to about 0.03 electron. A positive imbalance makes Vzz more positive, but uneven p orbitals, which aren't counted, often outweigh it.", "At Zr, Pd and Si, a coarser mesh of k-points may change the gradient by up to a quarter, or by 0.04 × 10²¹ V/m² where it is small.", "Where the asymmetry is near 1, Vzz's sign and axis say little."]}, "run_times": {"this_property": ["Our DFT code, r²SCAN single point with electric field gradients, 2 runs (5 atoms): 26 s (3,087 k-points) and 41 s (5,400 k-points) on 4 vCPUs (AMD EPYC).", "Our DFT code, r²SCAN single point (5 atoms, 1,200 k-points): 17 s on 4 vCPUs (AMD EPYC).", "Together these used 5.6 vCPU-minutes."]}}